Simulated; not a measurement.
{"formula": "Sc2IrZn16", "space_group": "R3m", "property": "orbital make-up of the electronic states", "method": {"name": "r²SCAN, with Löwdin's projections of the states", "program": "our DFT code", "known_error": "In our tests on 61 crystals, our DFT code and VASP agreed within 0.05 eV on a centre and 1 point on a share nine times in ten, but another choice of orbitals often changes a share by 10 to 60% of itself, and typically moves a centre by 0.1 eV, or by 0.3 for an early metal's d and 0.7 for a metal's p."}, "notes": ["Our DFT code projects the states on free atoms' orbitals, made orthogonal by Löwdin's method, and our own script averages over energy, so counts and shares are approximate.", "A shell's centre is the mean energy of the middle 80% of its filled states, over all its element's atoms, and its marks are the means around their 10% and 90% points. Its count includes its share of the bonds, so a formally empty shell has one too.", "In our tests against measurement (in arXiv:1505.05245 and arXiv:2007.11150), r²SCAN put the d states of Zn and Cd 1.6 to 3.2 eV too high.", "Energies are from the Fermi level, and states are counted down to −12 eV, or −17 for Sc 3d and Zn 3d. A shell may have gaps between its marks, so its centre is a mean and needn't be a level. Weight in a distant band can pull a mark far out, and the centre too.", "Densities of states are of both spins, and are converged to about 5%, except beside narrow peaks and in dips. Those at the Fermi level are averaged over about 0.1 eV, so beside a steep edge they take in its tail.", "The d shell of Sc is wide enough to take in part of the neighbours' states, so its weight in the filled states and at the Fermi level can be too high.", "These states are calculated without spin–orbit coupling, which would split Ir 5d."], "caution": "Some of these results are doubtful; see the notes after them.", "values": {"filled_shells": {"Sc 3d": {"electrons_per_atom": 2.3, "centre_eV": -1.67, "lower_mark_eV": -5.6, "upper_mark_eV": -0.2}, "Ir 5d": {"electrons_per_atom": 8.6, "centre_eV": -2.61, "lower_mark_eV": -5.3, "upper_mark_eV": -1.1}, "Zn 3d": {"electrons_per_atom": 10.0, "centre_eV": -7.82, "lower_mark_eV": -8.6, "upper_mark_eV": -7.2}}, "states_at_the_fermi_level_per_eV_per_atom": 0.4, "mean_states_per_eV_per_atom_in_ranges_from_the_fermi_level": {"−1.5 to 0 eV": 0.37, "−0.3 to 0 eV": 0.34, "0 to 0.3 eV": 0.33, "0 to 1.5 eV": 0.28}, "shares_at_the_fermi_level_percent": {"Sc 3d": 35, "Ir 5d": 8, "Zn 3d": 2, "the rest": 55}, "states_at_the_fermi_level_per_eV_per_atom_of_its_element": {"Sc 3d": 1.32, "Ir 5d": 0.59, "Zn 3d": 0.01}}, "structure": {"cell": {"a": 8.739, "c": 12.823}, "sites": [["Sc", "3a", 0, 0, 0], ["Sc", "3a", 0, 0, 0.344], ["Ir", "3a", 0, 0, 0.5617], ["Zn", "3a", 0, 0, 0.766], ["Zn", "9b", 0.1651, 0.8349, 0.1444], ["Zn", "9b", 0.1662, 0.8338, 0.4963], ["Zn", "9b", 0.1754, 0.8246, 0.8474], ["Zn", "18c", 0.041, 0.3734, 0.3281]], "relaxed_in": "r²SCAN", "starting_structure": "a calculated one from the Alexandria database"}, "ground_state": {"method": "r²SCAN", "program": "our DFT code", "energy_above_hull_meV_per_atom": 42, "magnetic_order": "none"}, "notes_on_the_results": {"notes": ["Within 1.5 eV of the Fermi level the density of states, per eV and atom and averaged over about 0.1 eV, is highest (0.45) at −1.25 eV. Within 1.5 eV of the Fermi level it is lowest (0.23) at +1.05 eV.", "The rest of the states lies in shells that aren't named, such as most elements' outer s, or in no orbital, as between the atoms. At the Fermi level it is so large that the named shells are a poor description. Most metals' empty p shells aren't projected on, so their neighbours' counts and shares take in part of that weight."]}, "run_times": {"this_property": ["Our DFT code, r²SCAN single point with density of states (19 atoms, 6×6×6 k-mesh, 10×10×10 k-mesh for the density of states): 1.8 min on 16 vCPUs (Intel Xeon)."]}}